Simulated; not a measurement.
{"series": "H on P's site in different crystals", "what_changes": "the host, in order of its band gap", "about": "These values are gathered from the members' own records, and the series may have further members that aren't given here. A pair of members is compared in the methods that have both. The methods disagree on it if two put it in opposite orders, each by more than any stated margin, and it's otherwise too close to tell if one is within that margin. Signs are counted likewise. A percentage is null where the mean size is within the margin. Agreement between methods doesn't show that they're right.", "quantities": [{"quantity": "the donor level, at which it stops being positive, in eV below the conduction-band bottom", "methods_and_checks": ["Each member is one guest atom in a supercell at one k-point, corrected for the cell's size, and usually by a larger cell in r²SCAN, which in narrow gaps has four. With VASP its structures were searched for in PBEsol and relaxed in r²SCAN, with rVV10 where that is named. The hybrids HSE06 and DD-RSH-CAM, in our DFT code, start mainly from those and from each other's, and r²SCAN's levels are set against HSE06's band edges, so the three aren't independent. Spin–orbit coupling is left out. Where an element has several sites, members may be on different ones. A value that isn't settled is left out, and the members' own records have further doubts. On 104 measured levels r²SCAN was 14% of the gap off on average, which passed our mark. It missed on 3d metals on a site and in Ge. On 105 measured levels HSE06 was 13% of the gap off on average, which passed our mark. It missed on 3d metals on a site, on interstitials and in Ge. On 98 measured levels DD-RSH-CAM was 16% of the gap off on average, which passed our mark. It missed on 3d metals on a site, on interstitials, in Ge, on single acceptors, on interstitial hydrogen and on 3d metals. The tests of the method as it's run here weren't blind: the calculation, and our rules for which values count, were refined after results on those cases had been seen, though nothing was fitted to them. In earlier blind tests against measurement, all three passed our mark on hydrogen and missed it on single donors, and r²SCAN passed it on 3d metals and missed it on single acceptors. A level in the gap is never negative, so the tally of signs says nothing here."], "members": [{"member": "In4AsP3 (P-43m)", "note": "It is (+2/0) in each method.", "r²SCAN+rVV10": 0.73, "HSE06": 0.61, "DD-RSH-CAM": 0.67}, {"member": "InP (F-43m)", "note": "It is (+2/0) in each method.", "r²SCAN+rVV10": 0.83, "HSE06": 0.71, "DD-RSH-CAM": 0.76}, {"member": "BP (F-43m)", "r²SCAN": 1.26, "HSE06": 1.35, "DD-RSH-CAM": 1.37}, {"member": "GaP (F-43m)", "note": "It is (+2/0) in each method.", "r²SCAN": 1.52, "HSE06": 1.47, "DD-RSH-CAM": 1.52}, {"member": "Ga3AlP4 (P-43m)", "note": "It is (+2/0) in each method.", "r²SCAN": 1.41, "HSE06": 1.38, "DD-RSH-CAM": 1.48}, {"member": "InAlP2 (P-4m2)", "note": "It is (+2/0) in each method.", "r²SCAN": 1.53, "HSE06": 1.49, "DD-RSH-CAM": 1.56}, {"member": "AlP (F-43m)", "note": "It is (+2/0) in each method.", "r²SCAN": 1.05, "HSE06": 1.08, "DD-RSH-CAM": 1.18}, {"member": "GaAl3P4 (P-43m)", "note": "It is (+2/0) in each method.", "r²SCAN": 1.26, "HSE06": 1.27, "DD-RSH-CAM": 1.34}, {"member": "InAl3P4 (P-43m)", "note": "It is (+2/0) in each method.", "r²SCAN": 1.42, "HSE06": 1.42, "DD-RSH-CAM": 1.49}], "agreement": {"margin": 0.05, "all methods": {"on_each_member's_sign": {"agree": 9, "disagree": 0}, "on_each_pair's_order": {"agree": 30, "disagree": 0, "too_close_to_tell": 6}}, "DD-RSH-CAM against HSE06": {"on_each_member's_sign": {"agree": 9, "disagree": 0}, "on_each_pair's_order": {"agree": 30, "disagree": 0, "too_close_to_tell": 6}, "mean_difference": 0.0656, "mean_absolute_difference_as_percent_of_the_mean_size": 5.5, "mean_absolute_difference_in_changes_between_members_as_percent_of_their_mean_size": 7.9}, "r²SCAN against HSE06": {"on_each_member's_sign": {"agree": 7, "disagree": 0}, "on_each_pair's_order": {"agree": 16, "disagree": 0, "too_close_to_tell": 5}, "mean_difference": -0.00143, "mean_absolute_difference_as_percent_of_the_mean_size": 2.6, "mean_absolute_difference_in_changes_between_members_as_percent_of_their_mean_size": 35.3}, "r²SCAN+rVV10 against HSE06": {"on_each_member's_sign": {"agree": 2, "disagree": 0}, "on_each_pair's_order": {"agree": 1, "disagree": 0}, "mean_difference": 0.12, "mean_absolute_difference_as_percent_of_the_mean_size": 18.2, "mean_absolute_difference_in_changes_between_members_as_percent_of_their_mean_size": 0.0}}}, {"quantity": "the acceptor level, at which it turns negative, in eV above the valence-band top", "methods_and_checks": ["Each member is one guest atom in a supercell at one k-point, corrected for the cell's size, and usually by a larger cell in r²SCAN, which in narrow gaps has four. With VASP its structures were searched for in PBEsol and relaxed in r²SCAN, with rVV10 where that is named. The hybrids HSE06 and DD-RSH-CAM, in our DFT code, start mainly from those and from each other's, and r²SCAN's levels are set against HSE06's band edges, so the three aren't independent. Spin–orbit coupling is left out. Where an element has several sites, members may be on different ones. A value that isn't settled is left out, and the members' own records have further doubts. On 104 measured levels r²SCAN was 14% of the gap off on average, which passed our mark. It missed on 3d metals on a site and in Ge. On 105 measured levels HSE06 was 13% of the gap off on average, which passed our mark. It missed on 3d metals on a site, on interstitials and in Ge. On 98 measured levels DD-RSH-CAM was 16% of the gap off on average, which passed our mark. It missed on 3d metals on a site, on interstitials, in Ge, on single acceptors, on interstitial hydrogen and on 3d metals. The tests of the method as it's run here weren't blind: the calculation, and our rules for which values count, were refined after results on those cases had been seen, though nothing was fitted to them. In earlier blind tests against measurement, all three passed our mark on hydrogen and missed it on single donors, and r²SCAN passed it on 3d metals and missed it on single acceptors. A level in the gap is never negative, so the tally of signs says nothing here."], "members": [{"member": "In4AsP3 (P-43m)", "note": "None was found in each method."}, {"member": "InP (F-43m)", "note": "None was found in each method."}, {"member": "BP (F-43m)", "r²SCAN": 1.41, "HSE06": 1.46, "DD-RSH-CAM": 1.53}, {"member": "GaP (F-43m)", "r²SCAN": 1.51, "HSE06": 1.58, "DD-RSH-CAM": 1.59}, {"member": "Ga3AlP4 (P-43m)", "r²SCAN": 1.65, "HSE06": 1.73, "DD-RSH-CAM": 1.86}, {"member": "InAlP2 (P-4m2)", "r²SCAN": 1.7, "HSE06": 1.72, "DD-RSH-CAM": 1.77}, {"member": "AlP (F-43m)", "r²SCAN": 2.23, "HSE06": 2.21, "DD-RSH-CAM": 2.32}, {"member": "GaAl3P4 (P-43m)", "r²SCAN": 2.12, "HSE06": 2.16, "DD-RSH-CAM": 2.25}, {"member": "InAl3P4 (P-43m)", "r²SCAN": 2.11, "HSE06": 2.12, "DD-RSH-CAM": 2.19}], "agreement": {"margin": 0.05, "all methods": {"on_each_member's_sign": {"agree": 7, "disagree": 0}, "on_each_pair's_order": {"agree": 18, "disagree": 0, "too_close_to_tell": 3}}, "HSE06 against r²SCAN": {"on_each_member's_sign": {"agree": 7, "disagree": 0}, "on_each_pair's_order": {"agree": 18, "disagree": 0, "too_close_to_tell": 3}, "mean_difference": 0.0357, "mean_absolute_difference_as_percent_of_the_mean_size": 2.3, "mean_absolute_difference_in_changes_between_members_as_percent_of_their_mean_size": 10.9}, "DD-RSH-CAM against r²SCAN": {"on_each_member's_sign": {"agree": 7, "disagree": 0}, "on_each_pair's_order": {"agree": 19, "disagree": 0, "too_close_to_tell": 2}, "mean_difference": 0.111, "mean_absolute_difference_as_percent_of_the_mean_size": 6.1, "mean_absolute_difference_in_changes_between_members_as_percent_of_their_mean_size": 13.5}}}, {"quantity": "formation energy from the elements at 0 K, with the Fermi level in mid-gap, in eV", "methods_and_checks": ["The guest comes from its element at 0 K, and any atom that it replaces returns to its own, so no compound limits their chemical potentials. The Fermi level is in the middle of HSE06's gap, and each method has its own lowest charge there. The elements have r²SCAN's structures and magnetic orders in each method, but for weak moments and moves worth under 0.05 eV, and any change that r²SCAN found in a larger supercell is added in each. Unless it's noted otherwise, the r²SCAN and rev-vdW-DF2 values are VASP's, shifted by our DFT code's difference from it on single points in r²SCAN. The HSE06 value comes from the same code and supercells as its levels, with no dispersion forces. The rev-vdW-DF2 value comes from single points in VASP on r²SCAN's structures and spins, at each charge within 0.5 eV of the lowest in r²SCAN. HSE06's and rev-vdW-DF2's formation energies haven't been checked against measurements."], "members": [{"member": "In4AsP3 (P-43m)", "r²SCAN+rVV10": 2.4, "HSE06": 2.45, "rev-vdW-DF2": 1.92}, {"member": "InP (F-43m)", "r²SCAN+rVV10": 2.73, "HSE06": 2.83, "rev-vdW-DF2": 2.24}, {"member": "BP (F-43m)", "r²SCAN": 4.88, "HSE06": 5.25, "rev-vdW-DF2": 4.75}, {"member": "GaP (F-43m)", "r²SCAN": 3.46, "HSE06": 3.48, "rev-vdW-DF2": 2.95}, {"member": "Ga3AlP4 (P-43m)", "r²SCAN": 3.58, "HSE06": 3.56, "rev-vdW-DF2": 3.06}, {"member": "InAlP2 (P-4m2)", "r²SCAN": 2.97, "HSE06": 3.02, "rev-vdW-DF2": 2.49}, {"member": "AlP (F-43m)", "note": "The charge in mid-gap is +2 in r²SCAN, +2 in HSE06, 0 in rev-vdW-DF2.", "r²SCAN": 3.89, "HSE06": 3.93, "rev-vdW-DF2": 3.57}, {"member": "GaAl3P4 (P-43m)", "r²SCAN": 3.75, "HSE06": 3.74, "rev-vdW-DF2": 3.24}, {"member": "InAl3P4 (P-43m)", "r²SCAN": 3.37, "HSE06": 3.4, "rev-vdW-DF2": 2.89}], "agreement": {"margin": 0.1, "all methods": {"on_each_member's_sign": {"agree": 9, "disagree": 0}, "on_each_pair's_order": {"agree": 34, "disagree": 0, "too_close_to_tell": 2}}, "rev-vdW-DF2 against HSE06": {"on_each_member's_sign": {"agree": 9, "disagree": 0}, "on_each_pair's_order": {"agree": 34, "disagree": 0, "too_close_to_tell": 2}, "mean_difference": -0.506, "mean_absolute_difference_as_percent_of_the_mean_size": 14.4, "mean_absolute_difference_in_changes_between_members_as_percent_of_their_mean_size": 6.8}, "r²SCAN against HSE06": {"on_each_member's_sign": {"agree": 7, "disagree": 0}, "on_each_pair's_order": {"agree": 19, "disagree": 0, "too_close_to_tell": 2}, "mean_difference": -0.0686, "mean_absolute_difference_as_percent_of_the_mean_size": 2.0, "mean_absolute_difference_in_changes_between_members_as_percent_of_their_mean_size": 16.4}, "r²SCAN+rVV10 against HSE06": {"on_each_member's_sign": {"agree": 2, "disagree": 0}, "on_each_pair's_order": {"agree": 1, "disagree": 0}, "mean_difference": -0.075, "mean_absolute_difference_as_percent_of_the_mean_size": 2.8, "mean_absolute_difference_in_changes_between_members_as_percent_of_their_mean_size": 13.2}}}]}